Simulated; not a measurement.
{"material": "Ba₀.₅Sr₀.₅ZrO₃/Ba₀.₅Ca₀.₅HfO₃ on Ba₀.₅Sr₀.₅ZrO₃(001)", "family": "junctions of perovskite oxides", "design": {"substrate": "Ba0.5Sr0.5ZrO3", "face": "001", "first": "Ba0.5Sr0.5ZrO3", "second": "Ba0.5Ca0.5HfO3"}, "junction": "Ba₀.₅Sr₀.₅ZrO₃/Ba₀.₅Ca₀.₅HfO₃ on Ba₀.₅Sr₀.₅ZrO₃(001)", "structure": "perovskite", "substrate": "Ba₀.₅Sr₀.₅ZrO₃", "face": "(001)", "method": {"program": "dft", "version": "0.2.0 for most permittivities and relaxations of superlattices", "settings": "PAW at 520 eV. Each layer is relaxed in r²SCAN as a strained bulk crystal. Its band edges are those of a dielectric-dependent hybrid, which is PBE0 with its share of exact exchange set once to the inverse of the layer's electronic permittivity in r²SCAN. r²SCAN adds the shifts from a finer k-mesh and from spin–orbit coupling. The potentials at the atoms of an r²SCAN superlattice line up the two layers, whose middles are held while the interfaces relax, and the barriers are the mean of its two interfaces'."}, "check_against_measurements": {"summary": "The barrier for holes was compared with five measured junctions (Schafranek et al., 2011; Treske et al., 2015; Baniecki et al., 2017; Kim et al., 2019; Hoffmann et al., 2026), which are too few for a verdict. Two of the five are photoemission values that their authors think 0.3 and 0.4 eV too small, and two more junctions were left out since laboratories disagree. Its mean error was 0.58 eV in a value, more than the measured values' mean size of 0.34 eV, and 0.43 eV in a change between two junctions, which beats predicting no change (0.73 eV) only through one of the five. Two barriers calculated as 1.1 eV were measured as 0.16 and 0.30 eV, and one calculated as −0.54 eV as 0.15 eV. HSE06, which hadn't been chosen beforehand, did better on the same five, with 0.37 eV in a value and 0.16 eV in a change. The barrier for electrons did worse than predicting no change, with a mean error of 1.2 eV on six junctions, whose values were derived from valence offsets and gaps, or from tunnelling fits that their authors call underestimates (Kim et al., 2017 and 2019; Cho et al., 2021). Alloys and the gaps are unchecked.", "properties": {"barrier for holes": {"bar": "missed, with too few cases, an error in a change of 0.43 eV, against a bar of 0.35 and 0.73 for predicting no change, and an error in a value of 0.58 eV, against a bar of 0.17", "least_change_taken_as_resolved": "0.75 eV"}}, "failed": {"barrier for electrons": "an error in a change of 0.83 eV, against a bar of 0.13 and 0.27 for predicting no change"}}, "warnings": "An alloy is one small ordered cell, the interfaces are undoped, and the atoms don't vibrate. Whether a layer could be grown, or would relax its strain, separate or take another structure, is untested. Each bulk layer keeps a centre of inversion, so a ferroelectric is calculated unpolarised. The superlattice's free planes can polarise. In five junctions with a titanate, barring their moves in the plane changed the r²SCAN line-up by up to 0.05 eV. Relaxed in the DFT code's r²SCAN, eleven alloys' lattice constants lay from 0.1% below to 0.8% above the interpolated ones, so an alloy's strains can be out by that much. Two B cations in equal amounts are in rock-salt order, whose gap may be far from a random alloy's. The layers share an AO plane at one interface and a BO₂ plane at the other, and the barriers are the mean of the two. Those planes leave no charge even where the cations' valences differ, so any electron gas is left out.", "definitions": "The barrier for electrons is the second layer's conduction edge less the first's, and that for holes is the first's valence edge less the second's. Of the four methods, the last is the result, and the only one that the check against measurements speaks of. The substrate only sets the lattice in the plane. Strain is positive under tension, against a lattice that in an alloy is interpolated linearly between calculated ones.", "barriers_from_the_first_layer_into_the_second_eV": {"r²SCAN": {"electrons": 0.446, "holes": 0.063}, "HSE06": {"electrons": 0.503, "holes": 0.05}, "dielectric-dependent hybrid": {"electrons": 0.529, "holes": 0.097}, "that hybrid with spin–orbit coupling": {"electrons": 0.487, "holes": 0.086}}, "calculated_alignment": "between straddling and staggered, as one barrier is under 0.1 eV", "layers": [{"material": "Ba₀.₅Sr₀.₅ZrO₃", "is_an_ordered_model_of_an_alloy": true, "strains_along_the_cell_vectors_in_the_plane_percent": [0.0, 0.0], "principal_strains_in_the_plane_percent": [0.0, 0.0], "strain_along_the_growth_percent": 0.06, "mean_bonds_A": {"Zr–O": 2.102}, "mean_B_O_B_angles_degrees": {"in the plane": 164.9, "across the plane": 162.2}, "electronic_permittivity_r2scan": 4.37, "share_of_exact_exchange": 0.229, "orbitals_of_the_edges_r2scan": {"valence": {"O 2p": 0.995}, "conduction": {"O 2p": 0.019, "Zr 4d": 0.981}}, "gap_eV": {"r²SCAN": 3.962, "HSE06": 4.942, "dielectric-dependent hybrid": 5.503, "that hybrid with spin–orbit coupling": 5.496}, "structure_before_relaxing_A": {"symbols": ["O", "O", "O", "O", "O", "O", "O", "O", "O", "O", "O", "O", "Zr", "Zr", "Zr", "Zr", "Ba", "Sr", "Ba", "Sr"], "cell": [[5.88, 0.0, 0.0], [0.0, 5.88, 0.0], [0.0, 0.0, 8.315]], "positions": [[1.323, 1.617, -0.207889], [4.263, 1.323, 0.207889], [1.617, 4.557, -0.207889], [4.557, 4.263, 0.207889], [0.29398, 0.0, 2.07875], [2.64602, 2.94, 2.07875], [1.323, 1.617, 4.365389], [4.263, 1.323, 3.949611], [1.617, 4.557, 4.365389], [4.557, 4.263, 3.949611], [-0.29398, 0.0, 6.23625], [3.23398, 2.94, 6.23625], [0.0, 0.0, 0.0], [2.94, 2.94, 0.0], [0.0, 0.0, 4.1575], [2.94, 2.94, 4.1575], [2.94, 0.0, 2.07875], [0.0, 2.94, 2.07875], [2.94, 0.0, 6.23625], [0.0, 2.94, 6.23625]]}, "structure_after_relaxing_A": {"symbols": ["O", "O", "O", "O", "O", "O", "O", "O", "O", "O", "O", "O", "Zr", "Zr", "Zr", "Zr", "Ba", "Sr", "Ba", "Sr"], "cell": [[5.88, 0.0, 0.0], [0.0, 5.88, 0.0], [0.0, 0.0, 8.320197]], "positions": [[1.317012, 1.623111, 8.009708], [4.28712, 1.347071, 0.016432], [1.59288, 4.532929, 8.303765], [4.562988, 4.256889, 0.31049], [0.19036, 0.260684, 2.080049], [2.66041, 2.770754, 2.080049], [1.317012, 1.623111, 4.470588], [4.28712, 1.347071, 4.143666], [1.59288, 4.532929, 4.176531], [4.562988, 4.256889, 3.849609], [5.68964, -0.260684, 6.240148], [3.21959, 3.109246, 6.240148], [-0.0, 0.0, 0.0], [2.94, 2.94, 0.0], [-0.0, 0.0, 4.160099], [2.94, 2.94, 4.160099], [2.973839, -0.037858, 2.080049], [0.04329, 2.884659, 2.080049], [2.906161, 0.037858, 6.240148], [-0.04329, 2.995341, 6.240148]]}}, {"material": "Ba₀.₅Ca₀.₅HfO₃", "is_an_ordered_model_of_an_alloy": true, "strains_along_the_cell_vectors_in_the_plane_percent": [1.84, 1.84], "principal_strains_in_the_plane_percent": [1.84, 1.84], "strain_along_the_growth_percent": -0.38, "mean_bonds_A": {"Hf–O": 2.101}, "mean_B_O_B_angles_degrees": {"in the plane": 161.0, "across the plane": 155.6}, "electronic_permittivity_r2scan": 4.22, "share_of_exact_exchange": 0.237, "orbitals_of_the_edges_r2scan": {"valence": {"O 2p": 0.993}, "conduction": {"O 2p": 0.026, "Hf 5d": 0.973}}, "gap_eV": {"r²SCAN": 4.472, "HSE06": 5.495, "dielectric-dependent hybrid": 6.13, "that hybrid with spin–orbit coupling": 6.069}, "structure_before_relaxing_A": {"symbols": ["O", "O", "O", "O", "O", "O", "O", "O", "O", "O", "O", "O", "Hf", "Hf", "Hf", "Hf", "Ba", "Ca", "Ba", "Ca"], "cell": [[5.88, 0.0, 0.0], [0.0, 5.88, 0.0], [0.0, 0.0, 8.077353]], "positions": [[1.323, 1.617, -0.201926], [4.263, 1.323, 0.201926], [1.617, 4.557, -0.201926], [4.557, 4.263, 0.201926], [0.294012, 0.0, 2.019338], [2.645988, 2.94, 2.019338], [1.323, 1.617, 4.240602], [4.263, 1.323, 3.836751], [1.617, 4.557, 4.240602], [4.557, 4.263, 3.836751], [-0.294012, 0.0, 6.058015], [3.234012, 2.94, 6.058015], [0.0, 0.0, 0.0], [2.94, 2.94, 0.0], [0.0, 0.0, 4.038676], [2.94, 2.94, 4.038676], [2.94, 0.0, 2.019338], [0.0, 2.94, 2.019338], [2.94, 0.0, 6.058015], [0.0, 2.94, 6.058015]]}, "structure_after_relaxing_A": {"symbols": ["O", "O", "O", "O", "O", "O", "O", "O", "O", "O", "O", "O", "Hf", "Hf", "Hf", "Hf", "Ba", "Ca", "Ba", "Ca"], "cell": [[5.88, 0.0, 0.0], [0.0, 5.88, 0.0], [0.0, 0.0, 8.134643]], "positions": [[1.265522, 1.674479, 7.751049], [4.257075, 1.317081, -0.000284], [1.622925, 4.562919, 8.134927], [4.614478, 4.205521, 0.383595], [0.204935, 0.388872, 2.033661], [2.551377, 2.734683, 2.033661], [1.265522, 1.674479, 4.450916], [4.257075, 1.317081, 4.067606], [1.622925, 4.562919, 4.067038], [4.614478, 4.205521, 3.683727], [5.675065, -0.388872, 6.100982], [3.328623, 3.145317, 6.100982], [0.0, 0.0, 0.0], [2.94, 2.94, 0.0], [0.0, 0.0, 4.067322], [2.94, 2.94, 4.067322], [2.985572, -0.045506, 2.033661], [0.091608, 2.848603, 2.033661], [2.894428, 0.045506, 6.100982], [-0.091608, 3.031397, 6.100982]]}}], "superlattice": {"thicknesses_A": {"Ba₀.₅Ca₀.₅HfO₃": 22.4, "Ba₀.₅Sr₀.₅ZrO₃": 27.0}, "atoms_held": [1, 3, 6, 8, 11, 14, 17, 20, 23, 26, 29, 31, 34, 36, 39, 42, 45, 48, 51, 53, 56, 59, 63, 66, 70, 73, 76, 79, 82, 85, 89, 92, 95, 98, 102, 105, 108, 111, 115, 118], "structure_before_relaxing_A": {"symbols": ["O", "O", "O", "O", "O", "O", "O", "O", "O", "O", "O", "O", "O", "O", "O", "O", "O", "O", "O", "O", "O", "O", "O", "O", "O", "O", "O", "O", "O", "O", "O", "O", "O", "Hf", "Hf", "Hf", "Hf", "Hf", "Hf", "Hf", "Hf", "Hf", "Hf", "Hf", "Ba", "Ba", "Ba", "Ca", "Ca", "Ca", "Ba", "Ba", "Ca", "Ca", "Ca", "O", "O", "O", "O", "O", "O", "O", "O", "O", "O", "O", "O", "O", "O", "O", "O", "O", "O", "O", "O", "O", "O", "O", "O", "O", "O", "O", "O", "O", "O", "O", "O", "O", "O", "O", "O", "O", "O", "O", "Zr", "Zr", "Zr", "Zr", "Zr", "Zr", "Zr", "Zr", "Zr", "Zr", "Zr", "Zr", "Zr", "Ba", "Ba", "Ba", "Sr", "Sr", "Sr", "Ba", "Ba", "Ba", "Ba", "Sr", "Sr", "Sr"], "cell": [[5.88, 0.0, 0.0], [0.0, 5.88, 0.0], [0.0, 0.0, 49.410909]], "positions": [[1.265522, 1.674479, 49.027314], [1.265522, 1.674479, 7.751049], [1.265522, 1.674479, 15.885692], [4.257075, 1.317081, 8.134359], [4.257075, 1.317081, 16.269002], [1.622925, 4.562919, 0.000284], [1.622925, 4.562919, 8.134927], [1.622925, 4.562919, 16.26957], [4.614478, 4.205521, 8.518238], [4.614478, 4.205521, 16.652881], [0.204935, 0.388872, 2.033661], [0.204935, 0.388872, 10.168304], [0.204935, 0.388872, 18.302947], [2.551377, 2.734683, 2.033661], [2.551377, 2.734683, 10.168304], [2.551377, 2.734683, 18.302947], [1.265522, 1.674479, 4.450916], [1.265522, 1.674479, 12.585559], [1.265522, 1.674479, 20.720202], [4.257075, 1.317081, 4.067606], [4.257075, 1.317081, 12.202249], [4.257075, 1.317081, 20.336892], [1.622925, 4.562919, 4.067038], [1.622925, 4.562919, 12.201681], [1.622925, 4.562919, 20.336324], [4.614478, 4.205521, 3.683727], [4.614478, 4.205521, 11.81837], [4.614478, 4.205521, 19.953013], [5.675065, 5.491128, 6.100982], [5.675065, 5.491128, 14.235625], [3.328623, 3.145317, 6.100982], [3.328623, 3.145317, 14.235625], [3.328623, 3.145317, 22.370268], [0.0, 0.0, -0.0], [0.0, 0.0, 8.134643], [0.0, 0.0, 16.269286], [2.94, 2.94, 8.134643], [2.94, 2.94, 16.269286], [0.0, 0.0, 4.067322], [0.0, 0.0, 12.201965], [0.0, 0.0, 20.336608], [2.94, 2.94, 4.067322], [2.94, 2.94, 12.201965], [2.94, 2.94, 20.336608], [2.985572, 5.834494, 2.033661], [2.985572, 5.834494, 10.168304], [2.985572, 5.834494, 18.302947], [0.091608, 2.848603, 2.033661], [0.091608, 2.848603, 10.168304], [0.091608, 2.848603, 18.302947], [2.894428, 0.045506, 6.100982], [2.894428, 0.045506, 14.235625], [5.788392, 3.031397, 6.100982], [5.788392, 3.031397, 14.235625], [5.788392, 3.031397, 22.370268], [1.317012, 1.623111, 24.139828], [1.317012, 1.623111, 32.460025], [1.317012, 1.623111, 40.780222], [4.28712, 1.347071, 24.466749], [4.28712, 1.347071, 32.786946], [4.28712, 1.347071, 41.107143], [4.28712, 1.347071, 0.016432], [1.59288, 4.532929, 24.433885], [1.59288, 4.532929, 32.754082], [1.59288, 4.532929, 41.074279], [4.562988, 4.256889, 24.760807], [4.562988, 4.256889, 33.081004], [4.562988, 4.256889, 41.401201], [4.562988, 4.256889, 0.31049], [0.19036, 0.260684, 26.530366], [0.19036, 0.260684, 34.850563], [0.19036, 0.260684, 43.17076], [2.66041, 2.770754, 26.530366], [2.66041, 2.770754, 34.850563], [2.66041, 2.770754, 43.17076], [1.317012, 1.623111, 28.920905], [1.317012, 1.623111, 37.241102], [1.317012, 1.623111, 45.561299], [4.28712, 1.347071, 28.593983], [4.28712, 1.347071, 36.91418], [4.28712, 1.347071, 45.234377], [1.59288, 4.532929, 28.626848], [1.59288, 4.532929, 36.947045], [1.59288, 4.532929, 45.267242], [4.562988, 4.256889, 28.299926], [4.562988, 4.256889, 36.620123], [4.562988, 4.256889, 44.94032], [5.68964, 5.619316, 22.370268], [5.68964, 5.619316, 30.690465], [5.68964, 5.619316, 39.010662], [5.68964, 5.619316, 47.330859], [3.21959, 3.109246, 30.690465], [3.21959, 3.109246, 39.010662], [3.21959, 3.109246, 47.330859], [0.0, 0.0, 24.450317], [0.0, 0.0, 32.770514], [0.0, 0.0, 41.090711], [2.94, 2.94, 24.450317], [2.94, 2.94, 32.770514], [2.94, 2.94, 41.090711], [2.94, 2.94, -0.0], [0.0, 0.0, 28.610416], [0.0, 0.0, 36.930613], [0.0, 0.0, 45.25081], [2.94, 2.94, 28.610416], [2.94, 2.94, 36.930613], [2.94, 2.94, 45.25081], [2.973839, 5.842142, 26.530366], [2.973839, 5.842142, 34.850563], [2.973839, 5.842142, 43.17076], [0.04329, 2.884659, 26.530366], [0.04329, 2.884659, 34.850563], [0.04329, 2.884659, 43.17076], [2.906161, 0.037858, 22.370268], [2.906161, 0.037858, 30.690465], [2.906161, 0.037858, 39.010662], [2.906161, 0.037858, 47.330859], [5.83671, 2.995341, 30.690465], [5.83671, 2.995341, 39.010662], [5.83671, 2.995341, 47.330859]]}, "structure_after_relaxing_A": {"symbols": ["O", "O", "O", "O", "O", "O", "O", "O", "O", "O", "O", "O", "O", "O", "O", "O", "O", "O", "O", "O", "O", "O", "O", "O", "O", "O", "O", "O", "O", "O", "O", "O", "O", "Hf", "Hf", "Hf", "Hf", "Hf", "Hf", "Hf", "Hf", "Hf", "Hf", "Hf", "Ba", "Ba", "Ba", "Ca", "Ca", "Ca", "Ba", "Ba", "Ca", "Ca", "Ca", "O", "O", "O", "O", "O", "O", "O", "O", "O", "O", "O", "O", "O", "O", "O", "O", "O", "O", "O", "O", "O", "O", "O", "O", "O", "O", "O", "O", "O", "O", "O", "O", "O", "O", "O", "O", "O", "O", "O", "Zr", "Zr", "Zr", "Zr", "Zr", "Zr", "Zr", "Zr", "Zr", "Zr", "Zr", "Zr", "Zr", "Ba", "Ba", "Ba", "Sr", "Sr", "Sr", "Ba", "Ba", "Ba", "Ba", "Sr", "Sr", "Sr"], "cell": [[5.88, 0.0, 0.0], [0.0, 5.88, 0.0], [0.0, 0.0, 49.410909]], "positions": [[1.327732, 1.602414, 49.064507], [1.265522, 1.674479, 7.751049], [1.264237, 1.675453, 15.892621], [4.257075, 1.317081, 8.134359], [4.256789, 1.314634, 16.274442], [1.619106, 4.548276, -0.045155], [1.622925, 4.562919, 8.134927], [1.625636, 4.563061, 16.271907], [4.614478, 4.205521, 8.518238], [4.617071, 4.20214, 16.654966], [0.19915, 0.37838, 2.028161], [0.204935, 0.388872, 10.168304], [0.20454, 0.380497, 18.309323], [2.54979, 2.746498, 2.037118], [2.551377, 2.734683, 10.168304], [2.55362, 2.737575, 18.30976], [1.250555, 1.688105, 4.441248], [1.265522, 1.674479, 12.585559], [1.262655, 1.678868, 20.727072], [4.24877, 1.310429, 4.055017], [4.257075, 1.317081, 12.202249], [4.253701, 1.30799, 20.351998], [1.630841, 4.572886, 4.062986], [1.622925, 4.562919, 12.201681], [1.634551, 4.568476, 20.35774], [4.62271, 4.196573, 3.683994], [4.614478, 4.205521, 11.81837], [4.630387, 4.190858, 19.96819], [5.675879, 5.493949, 6.098487], [5.675065, 5.491128, 14.235625], [3.326777, 3.142086, 6.099945], [3.328623, 3.145317, 14.235625], [3.334021, 3.134798, 22.380617], [0.014385, -0.0132, -0.016764], [0.0, 0.0, 8.134643], [0.001129, -0.002189, 16.273148], [2.94, 2.94, 8.134643], [2.941371, 2.938751, 16.273018], [-0.001618, -0.003569, 4.06027], [0.0, 0.0, 12.201965], [0.003192, -0.002215, 20.349435], [2.941028, 2.941849, 4.06491], [2.94, 2.94, 12.201965], [2.940697, 2.936248, 20.349788], [2.985791, 5.832488, 2.00343], [2.985572, 5.834494, 10.168304], [2.989619, 5.829751, 18.314239], [0.101287, 2.83081, 2.068085], [0.091608, 2.848603, 10.168304], [0.095175, 2.844223, 18.298848], [2.892185, 0.048732, 6.096902], [2.894428, 0.045506, 14.235625], [5.789087, 3.03235, 6.102448], [5.788392, 3.031397, 14.235625], [5.774657, 3.0423, 22.335955], [1.225683, 1.715979, 24.054412], [1.317012, 1.623111, 32.460025], [1.316701, 1.623997, 40.777712], [4.231174, 1.317762, 24.476482], [4.28712, 1.347071, 32.786946], [4.286261, 1.34572, 41.104384], [4.287538, 1.316221, -0.032318], [1.625883, 4.592111, 24.463756], [1.59288, 4.532929, 32.754082], [1.594547, 4.534262, 41.076907], [4.566523, 4.255166, 24.78013], [4.562988, 4.256889, 33.081004], [4.56451, 4.25611, 41.401895], [4.635968, 4.201588, 0.359379], [0.193491, 0.281273, 26.520459], [0.19036, 0.260684, 34.850563], [0.190367, 0.265737, 43.170727], [2.648613, 2.758446, 26.520274], [2.66041, 2.770754, 34.850563], [2.662505, 2.763983, 43.168089], [1.333973, 1.606931, 28.926053], [1.317012, 1.623111, 37.241102], [1.330493, 1.609989, 45.562483], [4.303267, 1.365926, 28.600006], [4.28712, 1.347071, 36.91418], [4.301811, 1.36009, 45.233612], [1.574141, 4.516622, 28.623412], [1.59288, 4.532929, 36.947045], [1.579276, 4.518, 45.252634], [4.546292, 4.274113, 28.290402], [4.562988, 4.256889, 36.620123], [4.549383, 4.271329, 44.929842], [5.680789, 5.495062, 22.380226], [5.689282, 5.619883, 30.687809], [5.68964, 5.619316, 39.010662], [5.688782, 5.605684, 47.334316], [3.217603, 3.112833, 30.688096], [3.21959, 3.109246, 39.010662], [3.226151, 3.125068, 47.32451], [-0.013586, 0.012259, 24.443469], [0.0, 0.0, 32.770514], [0.000369, 0.000678, 41.090767], [2.925247, 2.953505, 24.443458], [2.94, 2.94, 32.770514], [2.940769, 2.939893, 41.089293], [2.953896, 2.926535, -0.017016], [0.000545, 0.003745, 28.606348], [0.0, 0.0, 36.930613], [-0.000523, -0.003386, 45.249643], [2.937514, 2.939362, 28.606892], [2.94, 2.94, 36.930613], [2.941834, 2.940423, 45.244484], [2.976383, 5.84169, 26.54405], [2.973839, 5.842142, 34.850563], [2.973235, 5.844493, 43.167143], [0.036228, 2.897372, 26.514731], [0.04329, 2.884659, 34.850563], [0.044358, 2.886275, 43.174256], [2.891613, 0.048554, 22.410308], [2.907021, 0.036153, 30.689331], [2.906161, 0.037858, 39.010662], [2.906052, 0.036214, 47.306725], [5.837, 2.992768, 30.684026], [5.83671, 2.995341, 39.010662], [5.845638, 2.980888, 47.337864]]}}, "run_times": ["r²SCAN relaxation of a strained layer in the DFT code, 4 runs (20 atoms): 50 to 113 s each on 16 vCPUs (AMD EPYC, Intel Xeon).", "r²SCAN bands and permittivity of a strained layer in the DFT code, 2 runs (20 atoms): 72 to 87 s each on 16 vCPUs (AMD EPYC).", "r²SCAN, HSE06, dielectric-dependent hybrid and spin–orbit levels of a strained layer in the DFT code, 2 runs (20 atoms): 147 to 221 s each on 16 vCPUs (AMD EPYC).", "r²SCAN relaxation of the superlattice (120 atoms): 169 s on 16 vCPUs (AMD EPYC)."]}